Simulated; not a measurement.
{"formula": "Fe(AsF3)2(AsF6)2", "space_group": "P2_1/c", "property": "refractive index and optical absorption", "method": {"name": "r²SCAN+U+rVV10 by independent particles, moved to HSE06's gap, without excitons, local fields, phonons or spin–orbit coupling", "program": "dft", "known_error": "We have no test on magnets, and in our tests on 54 other crystals with direct gaps over 1.2 eV, it missed the refractive index measured below the gap by 3% on average."}, "notes": ["In a magnet one shift for all transitions is crude, and those within an ion's own shell, which colour many such crystals, are missing. Local fields would lower the index and the absorption most for light polarised perpendicular to its layers. In our tests on four layered semiconductors, that index less the one within the layers was 0.2 to 0.6 too high, so a large birefringence may be half the real one, and a small one many times too small or of the wrong sign.", "The onsets share the error of HSE06's gap. In our tests on 44 magnetic insulators of 3d metals, HSE06 missed the measured gap, mostly an edge of absorption, by 0.7 eV on average, and was usually too wide.", "The remaining notes are on the crystal's structure and ground state.", "In our tests on five chlorides and bromides, the gap in r²SCAN with a U was up to 1.5 eV too narrow. We have tested no fluoride, whose gap may be several eV too narrow.", "r²SCAN+U+rVV10 can choose the wrong magnetic order, or give one to a crystal that really has none."], "caution": "Some of these results are doubtful; see the notes after them.", "structure": {"cell": {"a": 7.181, "b": 12.197, "c": 9.791, "beta": 133.18}, "sites": [["Fe", "2a", 0, 0, 0], ["As", "2b", 0.5, 0, 0], ["As", "2d", 0.5, 0, 0.5], ["As", "4e", 0.0916, 0.2064, 0.5298], ["F", "4e", 0.0496, 0.7515, 0.6902], ["F", "4e", 0.0353, 0.1593, 0.0791], ["F", "4e", 0.2086, 0.0424, 0.9334], ["F", "4e", 0.2133, 0.0452, 0.4257], ["F", "4e", 0.337, 0.5431, 0.7681], ["F", "4e", 0.3284, 0.5437, 0.2741], ["F", "4e", 0.393, 0.2446, 0.6326], ["F", "4e", 0.4508, 0.6261, 0.0467], ["F", "4e", 0.5264, 0.1273, 0.9399]], "relaxed_in": "r²SCAN+U+rVV10 (U = 2.5 eV on Fe)", "starting_structure": "a calculated one from the Materials Project"}, "values": {"refractive_index_at_long_wavelengths": 1.51, "electronic_permittivity": 2.27, "refractive_index_at_589_nm": 1.52, "refractive_index_at_589_nm_by_polarisation": {"at 15° from a": 1.51, "along b": 1.51, "at 59° from c": 1.53}, "birefringence_at_long_wavelengths": 0.012, "birefringence_at_589_nm": 0.013, "abbe_number": 56, "onset_of_direct_absorption_at_1_per_μm_eV": 6.24, "onset_above_band_gap_eV": 2.15, "onset_of_direct_absorption_at_10_per_μm_eV": 6.71, "direct_absorption_at_589_nm_per_μm": 0, "efficiency_of_an_ideal_solar_cell_0.5_μm_thick_by_direct_absorption_percent": 0.0}, "ground_state": {"method": "r²SCAN+U+rVV10", "program": "dft", "energy_above_hull_meV_per_atom": 4, "magnetic_order": "ferromagnetic", "kind_of_order_is_decided_in_this_method": false}, "notes_on_the_results": {"notes": ["Every transition is moved up by 0.73 eV, which makes the least direct gap 4.10 eV, as in HSE06. That is also its band gap.", "The transition across r²SCAN+U+rVV10's least direct gap, at Γ, is forbidden or nearly so: its Kane energy 2|p|²/m is under 0.01 eV. The first transition at that point whose mean Kane energy is 1 eV or more lies 2.61 eV higher.", "Direct absorption that is under 1 per μm, but can still matter in a thick piece, begins at the least direct gap of 4.10 eV.", "Some polarisation reaches 1 per μm at 4.52 eV, but from 5.11 to 6.19 eV none does, and only at 6.34 eV do they all. The first polarisation lies at 63° from c and the last perpendicular to the bc plane, 27° apart. In between, the strongest absorption falls back to 0.00 per μm, at 5.30 eV.", "Up to 11 eV, the mean ε₂, smoothed, has peaks of 0.69 at 6.9 eV, 0.80 at 7.4 eV, 2.4 at 8.5 eV and 1.5 at 9.7 eV.", "A weaker band lies below the main absorption, and the onset at 1 per μm may be either's.", "The remaining notes are on the crystal's structure and ground state.", "The magnetic order is undecided, since the lowest states are too close to rank with confidence. The spins lie 7.2 Å or more apart and hardly couple, so they would be paramagnetic at all but the lowest temperatures.", "The gap depends on the order: in r²SCAN+U+rVV10 and on the same k-points, another state, with opposed spins and no net moment, has a gap that is 0.07 eV wider."]}, "run_times": {"this_property": ["HSE06 single point with band energies (46 atoms, 8 k-points, bands at 4 k-points, spin-polarised): 1.7 min on 32 vCPUs (AMD EPYC).", "r²SCAN+U+rVV10 single point with independent-particle optics, 2 runs (46 atoms, 72 k-points, spin-polarised): 5.4 min (1 k-point for the optics, 81 empty bands) and 75 min (145 empty bands) on 16 vCPUs (AMD EPYC).", "Together these used 22 vCPU-hours."]}}